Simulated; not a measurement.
{"formula": "SmBiW2O9", "space_group": "Pnma", "property": "relaxed structure and ground state", "method": {"name": "PBE+D3", "program": "our DFT code", "in_general": "The crystal is relaxed with density functional theory in our DFT code, a plane-wave PAW code, using PBE+D3, with spin. That is PBE, a GGA functional, with the D3(BJ) correction for dispersion forces. DFT starts from a learned potential's guess (PET-MAD or PET-OMat) where that lies near the starting structure, and from the starting structure too where the guess goes far. A few collinear magnetic orders are tried wherever a moment survives, and the relaxation keeps the starting symmetry unless such an order lowers it. All this is at 0 K, for perfectly ordered crystals, without zero-point energy, spin–orbit coupling or a Hubbard U.", "caveats": ["Sm's empty 4f level may really lie below the conduction band, and narrow the gap.", "Holding 4f in the core can leave false steps in formation energy against La and Lu, which keep it in the valence. We haven't measured them in PBE+D3. A frozen 4f shell overstates the lanthanides' contraction. In our r²SCAN tests against measured cells, insulators' volumes were typically 2% too large with Pr or Nd and 1 to 2% too small with Dy to Tm, against 0.5% too large with Y, La or Lu.", "Spin–orbit coupling, which is left out, may narrow this gap. In our tests on 266 insulators with bismuth, pooled over methods from PBE and r²SCAN to hybrids and G₀W₀, it took 0.45 eV off the gap in the median, and up to 1.7.", "Our PAW files hold the 4f electrons of Sm in the core, as those of a trivalent ion, so its 4f moments and levels are left out unless a method treats that shell by name."]}, "notes": ["Sm is calculated as trivalent, with its 4f electrons held in the core, so their moment and levels are left out. Its PAW file is pslibrary's, regenerated by Quantum ESPRESSO 7.5's atomic code with an added f projector that was set by agreement with VASP."], "values": {"volume_Å3_per_atom": 14.28, "density_g_per_cm3": 7.79, "formation_energy_eV_per_atom": -2.335, "band_gap_eV": 2.99, "least_direct_gap_eV": 3.17, "magnetic_order_without_4f_moments": "none"}, "structure": {"cell": {"a": 32.624, "b": 5.694, "c": 3.998}, "sites": [["Sm", "4c", 0.167, 0.25, 0.2348], ["Bi", "4c", 0.0271, 0.25, 0.7887], ["W", "4c", 0.2936, 0.25, 0.2991], ["W", "4c", 0.4216, 0.25, 0.7963], ["O", "4c", 0.2398, 0.25, 0.227], ["O", "4c", 0.2974, 0.25, 0.7465], ["O", "4c", 0.4273, 0.25, 0.245], ["O", "8d", 0.0287, 0.5207, 0.2384], ["O", "8d", 0.1118, 0.5035, 0.2369], ["O", "8d", 0.1789, 0.0241, 0.7314]], "relaxed_in": "PBE+D3", "starting_structure": "a measured one from the Crystallography Open Database", "before_relaxation": {"space_group": "Pnma", "cell": {"a": 32.38, "b": 5.664, "c": 3.996}, "sites": [["Sm", "4c", 0.1665, 0.25, 0.236], ["Bi", "4c", 0.0275, 0.25, 0.7956], ["W", "4c", 0.294, 0.25, 0.3001], ["W", "4c", 0.4223, 0.25, 0.7982], ["O", "4c", 0.241, 0.25, 0.225], ["O", "4c", 0.2981, 0.25, 0.74], ["O", "4c", 0.4281, 0.25, 0.238], ["O", "8d", 0.028, 0.5203, 0.2371], ["O", "8d", 0.111, 0.5039, 0.24], ["O", "8d", 0.1787, 0.024, 0.733]]}}, "measured": ["Measured at an unlisted temperature: a = 32.380 Å, b = 5.664 Å and c = 3.996 Å (Li et al., Dalton Transactions, 2011; COD 7016237). The relaxed volume is 1.3% larger. In the measured cell, the relaxed fractional coordinates put every atom within 0.04 Å of its measured place."], "notes_on_the_results": {"notes": ["Relaxed SmBiW₂O₉: space group Pnma, 52 atoms in the primitive cell, 14.28 Å³ per atom, 7.79 g/cm³", "Neighbours: Sm has 7 O at 2.31 to 2.42 Å [2 more O at 3.08 Å]. Bi has 6 O (2 at 2.24, 2 at 2.37 and 2 at 2.69 Å) [2 more O at 3.22 Å]. W1 has 5 O (4 at 1.78 to 1.82 and 1 at 2.21 Å) [WO₅ trigonal bipyramid]. W2 has 6 O (3 at 1.79 to 1.80 and 3 at 2.09 to 2.21 Å) [WO₆ octahedron, uneven bonds, angles 77 to 103°]. O1 and O5 have 1 W at 1.78 to 1.79 Å and 1 Sm at 2.31 to 2.38 Å. O2 and O3 have 2 W (1 at 1.79 to 1.80 and 1 at 2.21 Å) (169 to 173° apart). O4 has 1 W at 2.09 Å and 3 Bi (1 at 2.24, 1 at 2.37 and 1 at 2.69 Å). O6 has 1 W at 1.82 Å and 2 Sm at 2.40 and 2.42 Å. The shortest Bi–W distance is 3.46 Å, Sm–W 3.58 Å, Bi–Bi 3.75 Å, Sm–Sm 4.00 Å and W–W 4.00 Å.", "DFT ends in this structure both from the starting structure and from a learned potential's guess.", "Formation energy: −2.335 eV per atom, from rhombohedral Sm (space group R-3m), rhombohedral Bi (space group R-3m), bcc W (space group Im-3m) and O₂ molecules.", "Holding 4f in the core can leave false steps in formation energy against La and Lu, which keep it in the valence. We haven't measured them in PBE+D3. A frozen 4f shell overstates the lanthanides' contraction. In our r²SCAN tests against measured cells, insulators' volumes were typically 2% too large with Pr or Nd and 1 to 2% too small with Dy to Tm, against 0.5% too large with Y, La or Lu. Sm's empty 4f level may really lie below the conduction band, and narrow the gap.", "Magnetism: no moments survive from a start with parallel spins. Sm's 4f moment is left out, since its 4f electrons are held in the core.", "Band gap (PBE+D3): 2.99 eV, indirect, from a point near k = (0.06, 0.42, 0.5) to Γ. The least direct gap is 3.17 eV, at a point near k = (0, 0, 0.43). Spin–orbit coupling, which is left out, may narrow this gap. In our tests on 266 insulators with bismuth, pooled over methods from PBE and r²SCAN to hybrids and G₀W₀, it took 0.45 eV off the gap in the median, and up to 1.7. Here k is in the reciprocal axes of the conventional cell."]}, "run_times": {"this_calculation": ["The learned potential PET-OMat, first guess at the structure, which DFT may not use (52 atoms): 18 s on 4 vCPUs (AMD EPYC).", "Our DFT code, PBE+D3 single point, 3 runs (52 atoms): from 26 s to 48 s (both of those: 20 k-points, spin-polarised) on 16 vCPUs, summing to 1.7 min.", "Our DFT code, PBE+D3 relaxation, 2 runs (52 atoms): 69 s (18 k-points, 7 steps) and 2.4 min (20 k-points, 13 steps) on 16 vCPUs (AMD EPYC).", "Our DFT code, PBE+D3 single point with band energies, 4 runs (52 atoms, 20 k-points): from 13 s (bands at 7 k-points) to 56 s (bands at 32 k-points) on 16 vCPUs, summing to 2.3 min.", "s-dftd3, D3 dispersion energies at several volumes (52 atoms): 2 s on 4 vCPUs (AMD EPYC).", "Together these used 2.0 vCPU-hours."]}}